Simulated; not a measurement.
{"material": "GaN with Be on 12.5% of the cation sites and Hf on 12.5% of the cation sites, stress-free", "series": ["GaN with 6 X on cation sites and 6 Hf on cation sites, in a cell of 48 formula units, stress-free: the element X changes", "GaN with 6 Be on cation sites and 6 X on cation sites, in a cell of 48 formula units, stress-free: the element X changes", "GaN with n Be on cation sites and n Hf on cation sites, in a cell of 48 formula units, stress-free: the number n changes"], "method": "Plane-wave PAW DFT in our DFT code, with static nuclei, in a neutral periodic cell of 48 formula units, Ga36Be6Hf6N48. Structures were searched with the learned potential PET-MAD, which also proposed the steps, and relaxed on r²SCAN+rVV10's forces at the k-point (¼, ¼, ¼). Values in r²SCAN, PBEsol and LDA are each relaxed again in that functional, on its own lattice, and HSE06's are single points on the r²SCAN+rVV10 structures. Energies, gaps and charges are taken on four k-points that include Γ, after a search for lower electronic states, which also tries spin in the main method, and in the others if the gap is narrow. A gap is between the last filled and the first empty level there, a defect's included. The smooth cutoff is centred at 570 eV, or 510 eV in HSE06. The cell's size and c/a are free, and it keeps its hexagonal or cubic shape. The cations are in one fixed quasi-random arrangement. VASP 6.6.1 repeated the r²SCAN+rVV10 points at (¼, ¼, ¼) and 600 eV. Coordinations are Hoppe's effective ones, with their weighted bond lengths. The layered structure is the wurtzite's own cell, relaxed with each column's mean buckling held at zero, so it needn't be a minimum. Rock salt and zinc blende have a quasi-random arrangement of their own. Two cells' levels are lined up by the mean electrostatic potential at their N atoms. There is no vibrational, surface or interface energy.", "known_errors": ["The checks against measurements give mean differences, for r²SCAN+rVV10 unless another method is named. Our marks were set beforehand. A value's is in brackets, and changes between compositions or stresses have to be within 50% of their size, with 80% going the right way.", "The lattice constant a, against AlScN and GaScN films: 0.8% off on 13 values (mark 1%); the changes are 31% off; 9 of 9 go the right way. This met our marks.", "The ratio c/a, against AlScN, AlBN, GaScN and ZnMgO films: 0.9% off on 20 values (mark 1.5%); the changes are 33% off; 12 of 12 go the right way. This met our marks.", "The HSE06 gap, against AlScN, AlBN, AlYN and ZnMgO films: 12% off on 13 values (mark 10%); the changes are 39% off; 7 of 8 go the right way. This missed our marks.", "The dopant's share past which rock salt is lower than wurtzite, against where it first appears in films: 33% off on 4 values (mark 25%). This missed our marks. It's 49% against 35 to 40% in AlScN, 37% against 58% in ZnMgO, and 19% against 30% in AlCrN.", "Other dopants weren't checked, nor the effects of vacancies or strain.", "VASP's r²SCAN+rVV10 differs by 1% on 7 energies (of 339 meV per formula unit on average).", "In undoped crystals, on 33 energies (of 350 meV per formula unit on average), the differences from the RPA are 3% for r²SCAN+rVV10, 5% for r²SCAN, 9% for PBEsol, 6% for LDA and 4% for HSE06.", "A doped cell's stress-free phases are searched twice, the second time harder. So a lower form may remain.", "Another quasi-random arrangement of the dopants changed 36 energies between phases by 5% on average, and 27 meV per formula unit at most."], "energy_over_the_wurtzite_phase_meV_per_formula_unit": {"layered hexagonal (held flat)": {"r²SCAN+rVV10": 325.4, "r²SCAN": 328.4, "PBEsol": 307.1, "LDA": 319.6, "HSE06": 321.7, "r²SCAN+rVV10 in VASP": 324.2, "methods_agree_on_the_sign": "yes"}, "rock salt": {"r²SCAN+rVV10": 617.2, "r²SCAN": 660.5, "PBEsol": 588.0, "LDA": 599.1, "HSE06": 656.5, "r²SCAN+rVV10 in VASP": 612.6, "methods_agree_on_the_sign": "yes"}, "zinc blende": {"r²SCAN+rVV10": 5.5, "r²SCAN": 5.6, "PBEsol": 3.4, "LDA": 2.1, "HSE06": 11.5, "r²SCAN+rVV10 in VASP": 4.2, "methods_agree_on_the_sign": "yes"}}, "lowest_of_these": {"r²SCAN+rVV10": "wurtzite", "r²SCAN": "wurtzite", "PBEsol": "wurtzite", "LDA": "wurtzite", "HSE06": "wurtzite", "r²SCAN+rVV10 in VASP": "wurtzite"}, "changes": {"from": "GaN, stress-free", "the layered hexagonal (held flat) phase's energy over the wurtzite phase's, in meV per formula unit": {"r²SCAN+rVV10": -164.8, "r²SCAN": -167.0, "PBEsol": -161.0, "LDA": -167.4, "HSE06": -168.0, "methods_agree_on_the_sign": "yes"}, "the rock salt phase's energy over the wurtzite phase's, in meV per formula unit": {"r²SCAN+rVV10": -274.1, "r²SCAN": -286.6, "PBEsol": -272.5, "LDA": -281.5, "HSE06": -298.6, "methods_agree_on_the_sign": "yes"}, "the zinc blende phase's energy over the wurtzite phase's, in meV per formula unit": {"r²SCAN+rVV10": -8.2, "r²SCAN": -8.4, "PBEsol": -8.2, "LDA": -8.7, "HSE06": -7.4, "methods_agree_on_the_sign": "yes"}, "the wurtzite phase's gap, in eV": {"r²SCAN+rVV10": 0.0, "r²SCAN": 0.01, "PBEsol": 0.02, "LDA": -0.04, "HSE06": -0.09, "methods_agree_on_the_sign": "too close to tell"}, "the wurtzite phase's last filled and first empty levels, in eV": {"HSE06": [0.08, -0.02]}}, "phases": {"wurtzite": {"search": "PET-MAD relaxed 51 starts, of which 51 kept this phase, and r²SCAN+rVV10 refined 2.", "r²SCAN+rVV10": {"a_A": 3.196, "c_A": 5.102, "c_over_a": 1.597, "mean_u": 0.3818, "least_and_most_buckling_of_a_column_A": [0.5, 0.77], "volume_per_cation_site_A3": 22.56, "by_element": {"Ga": {"coordination": 4.0, "bond_A": 1.948, "bader_charge_e": 1.65}, "Hf": {"coordination": 4.0, "bond_A": 2.034, "bader_charge_e": 2.33}, "Be": {"coordination": 3.9, "bond_A": 1.823, "bader_charge_e": 1.73}, "N": {"coordination": 3.9, "bond_A": 1.94, "bader_charge_e": -1.75}}}, "r²SCAN": {"a_A": 3.202, "c_A": 5.115}, "PBEsol": {"a_A": 3.199, "c_A": 5.108}, "LDA": {"a_A": 3.17, "c_A": 5.062}, "gap_eV": {"r²SCAN+rVV10": 2.37, "r²SCAN": 2.37, "PBEsol": 1.91, "LDA": 2.09, "HSE06": 3.17}}, "layered hexagonal (held flat)": {"r²SCAN+rVV10": {"a_A": 3.304, "c_A": 4.73, "c_over_a": 1.432, "mean_u": 0.5, "least_and_most_buckling_of_a_column_A": [0.0, 0.0], "volume_per_cation_site_A3": 22.36, "by_element": {"Ga": {"coordination": 3.6, "bond_A": 1.943, "bader_charge_e": 1.68}, "Hf": {"coordination": 4.3, "bond_A": 2.062, "bader_charge_e": 2.36}, "Be": {"coordination": 2.9, "bond_A": 1.747, "bader_charge_e": 1.74}, "N": {"coordination": 3.4, "bond_A": 1.924, "bader_charge_e": -1.78}}}, "r²SCAN": {"a_A": 3.305, "c_A": 4.773}, "PBEsol": {"a_A": 3.311, "c_A": 4.724}, "LDA": {"a_A": 3.284, "c_A": 4.671}, "gap_eV": {"r²SCAN+rVV10": 1.61, "r²SCAN": 1.58, "PBEsol": 1.23, "LDA": 1.44, "HSE06": 2.39}, "last_filled_and_first_empty_levels'_shifts_from_the_wurtzite_phase_eV": {"HSE06": [0.76, -0.02]}}, "rock salt": {"search": "PET-MAD relaxed 59 starts, of which 59 kept this phase, and r²SCAN+rVV10 refined 5.", "r²SCAN+rVV10": {"a_A": 4.263, "volume_per_cation_site_A3": 19.36, "by_element": {"Ga": {"coordination": 5.7, "bond_A": 2.102, "bader_charge_e": 1.74}, "Hf": {"coordination": 5.8, "bond_A": 2.17, "bader_charge_e": 2.45}, "Be": {"coordination": 3.0, "bond_A": 1.709, "bader_charge_e": 1.73}, "N": {"coordination": 4.8, "bond_A": 2.044, "bader_charge_e": -1.82}}}, "r²SCAN": {"a_A": 4.278}, "PBEsol": {"a_A": 4.268}, "LDA": {"a_A": 4.23}, "gap_eV": {"r²SCAN+rVV10": 2.09, "r²SCAN": 2.11, "PBEsol": 1.52, "LDA": 1.56, "HSE06": 2.84}, "last_filled_and_first_empty_levels'_shifts_from_the_wurtzite_phase_eV": {"HSE06": [0.0, -0.33]}}, "zinc blende": {"search": "PET-MAD relaxed 51 starts, of which 51 kept this phase, and r²SCAN+rVV10 refined 2.", "r²SCAN+rVV10": {"a_A": 4.486, "volume_per_cation_site_A3": 22.57, "by_element": {"Ga": {"coordination": 4.0, "bond_A": 1.948, "bader_charge_e": 1.63}, "Hf": {"coordination": 4.0, "bond_A": 2.033, "bader_charge_e": 2.31}, "Be": {"coordination": 3.9, "bond_A": 1.819, "bader_charge_e": 1.73}, "N": {"coordination": 3.9, "bond_A": 1.939, "bader_charge_e": -1.73}}}, "r²SCAN": {"a_A": 4.496}, "PBEsol": {"a_A": 4.491}, "LDA": {"a_A": 4.45}, "gap_eV": {"r²SCAN+rVV10": 2.49, "r²SCAN": 2.49, "PBEsol": 2.03, "LDA": 2.23, "HSE06": 3.29}, "last_filled_and_first_empty_levels'_shifts_from_the_wurtzite_phase_eV": {"HSE06": [-0.22, -0.1]}}}, "r²SCAN+rVV10_structure_of_the_wurtzite_phase": {"cell_A": [[9.587, 0.0, 0.0], [0.0, 11.07, 0.0], [0.0, 0.0, 10.205]], "fractional_positions": {"Ga": "0.9984 0.0020 0.9978; 0.1701 0.2414 0.9958; 0.0046 0.1617 0.2523; 0.1696 0.4088 0.2500; 0.0026 0.9978 0.5013; 0.1724 0.2374 0.5074; 0.0061 0.1662 0.7493; 0.1746 0.4109 0.7524; 0.0018 0.4963 0.9961; 0.0036 0.6727 0.2556; 0.1716 0.9263 0.2536; 0.0006 0.4990 0.5061; 0.1682 0.7617 0.5170; 0.9975 0.6644 0.7455; 0.1784 0.9320 0.7458; 0.3331 0.1604 0.2526; 0.4973 0.4029 0.2514; 0.4959 0.2382 0.5189; 0.3380 0.4978 0.9876; 0.5026 0.7679 0.9862; 0.4949 0.9315 0.2480; 0.4947 0.7653 0.5136; 0.4902 0.9276 0.7551; 0.8324 0.2391 0.9960; 0.6628 0.1576 0.2492; 0.6616 0.9979 0.4997; 0.8329 0.2440 0.5044; 0.6657 0.1623 0.7483; 0.8292 0.4139 0.7533; 0.6619 0.5016 0.9883; 0.8307 0.7564 0.9953; 0.8324 0.9243 0.2470; 0.6657 0.4964 0.5141; 0.8338 0.7538 0.5054; 0.6569 0.6661 0.7507; 0.8298 0.9192 0.7554", "Hf": "0.1673 0.7569 0.9698; 0.4972 0.2381 0.9727; 0.3284 0.6695 0.2411; 0.3370 0.4992 0.5122; 0.8351 0.4121 0.2446; 0.6658 0.6719 0.2493", "Be": "0.3351 0.0051 0.9968; 0.3360 0.0056 0.5069; 0.3290 0.1607 0.7498; 0.5008 0.4150 0.7557; 0.3416 0.6659 0.7550; 0.6641 0.9970 0.9999", "N": "0.0018 0.9998 0.1896; 0.1668 0.2470 0.1889; 0.0001 0.1655 0.4414; 0.1632 0.4108 0.4418; 0.9986 0.9987 0.6906; 0.1771 0.2449 0.6948; 0.0001 0.1675 0.9390; 0.1680 0.4139 0.9428; 0.0101 0.5054 0.1904; 0.1579 0.7584 0.1784; 0.0039 0.6683 0.4462; 0.1756 0.9221 0.4447; 0.0006 0.4957 0.6941; 0.1759 0.7477 0.7103; 0.9874 0.6605 0.9371; 0.1745 0.9339 0.9381; 0.3305 0.0025 0.1750; 0.4998 0.2440 0.1820; 0.3359 0.1577 0.4417; 0.5074 0.4079 0.4414; 0.3361 0.0141 0.6776; 0.4939 0.2543 0.7105; 0.3222 0.1516 0.9277; 0.5017 0.4196 0.9291; 0.3361 0.4912 0.1886; 0.4979 0.7616 0.1841; 0.3312 0.6741 0.4416; 0.4898 0.9240 0.4397; 0.3421 0.5053 0.7064; 0.4875 0.7498 0.7002; 0.3458 0.6652 0.9388; 0.4987 0.9336 0.9452; 0.6661 0.9977 0.1791; 0.8338 0.2384 0.1892; 0.6653 0.1661 0.4409; 0.8328 0.4168 0.4440; 0.6655 0.9974 0.6871; 0.8347 0.2486 0.6924; 0.6774 0.1471 0.9392; 0.8314 0.4123 0.9487; 0.6568 0.4969 0.1858; 0.8418 0.7538 0.1892; 0.6621 0.6665 0.4487; 0.8324 0.9164 0.4378; 0.6576 0.4948 0.7007; 0.8296 0.7491 0.6931; 0.6654 0.6702 0.9451; 0.8263 0.9210 0.9449"}}, "run_times": ["one phase's search with PET-MAD, and its r²SCAN+rVV10 relaxations in our DFT code, 6 runs (96 atoms): 160 to 421 s each on 8 vCPUs (AMD EPYC 9755, Intel Xeon).", "one route's r²SCAN+rVV10 relaxations and elastic bands in our DFT code, with starts and steps from PET-MAD (96 atoms): 1,228 s on 8 vCPUs (AMD EPYC 9755).", "r²SCAN+rVV10 single points in our DFT code, with a search for lower electronic states and Bader charges (96 atoms): 1,191 s on 8 vCPUs (Intel Xeon 6975P-C).", "the phases, bands and saddle relaxed again in r²SCAN, in our DFT code, with steps from PET-MAD (96 atoms): 1,700 s on 8 vCPUs (AMD EPYC 9755).", "r²SCAN single points in our DFT code, with a search for lower electronic states (96 atoms): 638 s on 8 vCPUs (AMD EPYC 9755).", "the phases, bands and saddle relaxed again in PBEsol, in our DFT code, with steps from PET-MAD (96 atoms): 536 s on 8 vCPUs (AMD EPYC 9755).", "PBEsol single points in our DFT code, with a search for lower electronic states (96 atoms): 134 s on 8 vCPUs (AMD EPYC 9755).", "the phases, bands and saddle relaxed again in LDA, in our DFT code, with steps from PET-MAD (96 atoms): 605 s on 8 vCPUs (AMD EPYC 9755).", "LDA single points in our DFT code, with a search for lower electronic states (96 atoms): 95 s on 8 vCPUs (AMD EPYC 9755).", "HSE06 single points in our DFT code, with a search for lower electronic states (96 atoms): 46 s on one H100."]}